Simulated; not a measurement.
{"formula": "Na3Ce2AcTe6", "space_group": "C2/m", "property": "electric field gradients and quadrupole couplings", "method": {"name": "r²SCAN+rVV10", "program": "dft", "known_error": "In our tests on 74 crystals, none a known magnet or with a U, 83 quadrupole couplings lay typically 10% from the measured ones, but small ones can be far off, and in four salts with nearly degenerate d orbitals Fe's Mössbauer splittings were mostly 1.6 to 3 times too large."}, "notes": ["The gradients are for atoms at rest. Vzz is the tensor's principal value of largest size. A coupling is the size of eQVzz/h, for the isotope's tabulated quadrupole moment Q (Stone, IAEA, INDC(NDS)-0833, 2021). A site's number counts its element's sites in the structure's order.", "Spin–orbit coupling is left out, which can move the gradients at and beside Ce and Te. In our tests it moved some heavy elements' by next to nothing, and Bi's in Bi₂Se₃ by over half.", "We haven't compared a gradient at Ac with measurement, so the known error doesn't cover it.", "The gradients are those of the magnetic state, whose order, uneven filling of the orbitals or slight distortion can give a site a gradient or an asymmetry that the structure's symmetry forbids. Where it makes a site's atoms differ, the largest is given. An NQR line leaves out the hyperfine field of that order, which would split it.", "The remaining notes are on the crystal's structure and ground state.", "r²SCAN leaves the 4f electron of trivalent Ce at the Fermi level, which can make an insulator a metal. A partly filled 4f shell has several states in r²SCAN, and a calculation can end in one that is up to 0.1 eV per atom above the lowest.", "r²SCAN+rVV10 can choose the wrong magnetic order, or give one to a crystal that really has none."], "caution": "The crystal's structure or ground state is in some doubt; see the notes after the results.", "values": {"sites": {"Na1": {"Vzz_1e21_V_per_m2": -0.21, "asymmetry": 0.33, "Vzz_axis": "towards a neighbouring Te", "isotope": "23Na", "quadrupole_coupling_size_MHz": 0.523, "highest_NQR_line_MHz": 0.266}, "Na2": {"Vzz_1e21_V_per_m2": 0.123, "asymmetry": 0.12, "Vzz_axis": "towards a neighbouring Te", "isotope": "23Na", "quadrupole_coupling_size_MHz": 0.31, "highest_NQR_line_MHz": 0.155}, "Ce": {"Vzz_1e21_V_per_m2": null}, "Ac": {"Vzz_1e21_V_per_m2": 5.38, "asymmetry": 0.15}, "Te1": {"Vzz_1e21_V_per_m2": -1.44, "asymmetry": 0.2}, "Te2": {"Vzz_1e21_V_per_m2": -1.41, "asymmetry": 0.09}}}, "structure": {"cell": {"a": 8.025, "b": 13.903, "c": 7.88, "beta": 109.93}, "sites": [["Na", "2a", 0, 0, 0], ["Na", "4g", 0, 0.3356, 0], ["Ce", "4h", 0, 0.1669, 0.5], ["Ac", "2d", 0, 0.5, 0.5], ["Te", "4i", 0.2398, 0, 0.7473], ["Te", "8j", 0.2461, 0.1715, 0.2537]], "relaxed_in": "r²SCAN+rVV10", "starting_structure": "a calculated one from the Alexandria database"}, "ground_state": {"method": "r²SCAN+rVV10", "program": "dft", "energy_above_hull_meV_per_atom": 2, "magnetic_order": "antiferromagnetic"}, "notes_on_the_results": {"notes": ["In 10²¹ V/m², Vzz comes out as +0.84 (asymmetry 0.30) at Ce. That isn't given as a value, since the f shell may be partly filled, and this calculation can't be relied on for which of its orbitals are filled.", "The remaining notes are on the crystal's structure and ground state.", "Beside the open 4f shell of trivalent Ce, the gap in r²SCAN+rVV10 usually opens at the 4f levels, and one of this size was typically a third of HSE06's in our tests."]}, "run_times": {"this_property": ["r²SCAN+rVV10 single point with electric field gradients (12 atoms, 96 k-points, spin-polarised): 2.1 min on 16 vCPUs (Intel Xeon)."]}}